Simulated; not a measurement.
{"formula": "La2AgGaSe5", "space_group": "Cmc2_1", "property": "lattice thermal conductivity", "of": {"temperature_K": 300}, "method": {"name": "the phonons' Boltzmann equation with three-phonon, four-phonon and isotope scattering, and wave-like tunnelling between branches, on forces from r²SCAN+rVV10", "program": "The DFT code, phono3py 4.13 and FourPhonon 1.3, with our own scripts for the force constants", "known_error": "In our test of r²SCAN near 300 K on 7 crystals with such strongly damped phonons, it was typically a factor of 1.4 from the measured value, and mostly too low."}, "notes": ["The crystal is taken as perfectly ordered, and any mixing of its elements on one kind of site, as in a solid solution, would usually lower the conductivity, and greatly if their masses differ widely.", "The conductivity is a mean over directions, for the perfect lattice as it is at 0 K, whether or not that survives to this temperature.", "The force constants were fitted to the forces in 78 randomly displaced supercells, with Born charges found by perturbation theory with r²SCAN.", "The strongest bonds set the cubic forces' share, which says little of a loosely held atom.", "The carriers' medians are weighted by the heat that each mode carries, and that of the free path needn't be the product of the other two. These medians follow whichever modes still carry the heat, so more scattering can raise them.", "Branches are counted from the lowest at each wavevector.", "The phonons' mesh has 390 wavevectors, and a listed mode's share of the heat is that of all its equivalent wavevectors together. The modes nearest Γ also stand for the longer waves that the mesh misses, so their shares, and those of the lowest frequencies, depend on the mesh. The four-phonon rates are sampled at random, so the lifetime and share of a mode that is scattered mostly that way can be far off.", "Tunnelling between branches is in the conductivity, and is left out of the shares of the heat and of the medians.", "An element's sites are numbered in the order in which the structure lists them.", "Wavevectors q are in the reciprocal axes of the conventional cell.", "The remaining notes are on the crystal's structure and ground state.", "r²SCAN+rVV10 puts Cu's and Ag's filled d levels too high, so such a compound's gap is typically 0.6 to 1.1 eV too narrow, and can close."], "caution": "Some of these results are doubtful; see the notes after them.", "values": {"conductivity_W_per_m_K": 0.83, "conductivity_by_axis_W_per_m_K": {"a": 1.2, "b": 0.61, "c": 0.73}, "isotopically_pure_conductivity_W_per_m_K": 0.84, "conductivity_in_100_nm_grains_W_per_m_K": 0.67, "conductivity_by_axis_within_one_100_nm_grain_W_per_m_K": {"a": 1.0, "b": 0.41, "c": 0.57}, "frequency_below_which_heat_is_carried_in_100_nm_grains_cm-1": {"50%": 38, "90%": 140}, "percent_of_heat_by_the_lowest_three_branches_in_100_nm_grains": 51, "lattice_thermal_diffusivity_mm2_per_s": 0.52, "isochoric_heat_capacity_MJ_per_m3_K": 1.62, "heat_carriers": {"median_free_path_nm": 14, "median_speed_km_per_s": 1.7, "median_lifetime_ps": 7.0, "percent_of_heat_capacity_that_carries_half_the_heat": 0.38}, "frequency_below_which_heat_is_carried_cm-1": {"50%": 27, "90%": 123}, "percent_of_heat_by_frequency_cm-1": {"0 to 20": 29, "20 to 40": 35, "40 to 60": 6, "60 to 80": 8, "80 to 100": 7, "100 to 120": 5, "120 to 140": 3, "140 to 160": 2, "160 to 180": 1, "over 180": 5}, "percent_of_heat_by_branch": {"1": 27, "2": 18, "3": 18, "4": 2, "5": 1, "6": 1, "7 to 54": 33}, "modes_that_carry_the_most_heat": [{"branch": 1, "at": "q = (0, 1/3, 0)", "equivalent_wavevectors": 2, "frequency_cm-1": 11, "speed_km_per_s": 1.8, "lifetime_ps": 110, "percent_of_heat": 4.7}, {"branch": 1, "at": "q = (0, 0, 1/5)", "equivalent_wavevectors": 2, "frequency_cm-1": 10, "speed_km_per_s": 1.7, "lifetime_ps": 110, "percent_of_heat": 4.4}, {"branch": 3, "at": "q = (0, 0, 1/5)", "equivalent_wavevectors": 2, "frequency_cm-1": 21, "speed_km_per_s": 3.6, "lifetime_ps": 26, "percent_of_heat": 4.3}, {"branch": 3, "at": "q = (0, 1/3, 0)", "equivalent_wavevectors": 2, "frequency_cm-1": 21, "speed_km_per_s": 3.3, "lifetime_ps": 27, "percent_of_heat": 4.3}, {"branch": 2, "at": "q = (0, 1/3, 0)", "equivalent_wavevectors": 2, "frequency_cm-1": 12, "speed_km_per_s": 2.0, "lifetime_ps": 69, "percent_of_heat": 3.9}, {"branch": 2, "at": "q = (1/13, 1/3, 1/5)", "equivalent_wavevectors": 8, "frequency_cm-1": 21, "speed_km_per_s": 1.9, "lifetime_ps": 23, "percent_of_heat": 3.8}, {"branch": 1, "at": "q = (1/13, 0, 0)", "equivalent_wavevectors": 2, "frequency_cm-1": 13, "speed_km_per_s": 2.0, "lifetime_ps": 55, "percent_of_heat": 3.4}, {"branch": 3, "at": "q = (0, 1/3, 1/5)", "equivalent_wavevectors": 4, "frequency_cm-1": 29, "speed_km_per_s": 3.1, "lifetime_ps": 13, "percent_of_heat": 2.9}], "heat_capacity_weighted_anharmonic_linewidth_percent_of_frequency": 4.4, "cubic_forces_at_classical_thermal_displacements_percent_of_harmonic": 19, "four_phonon_percent_of_heat_carrying_phonons_scattering": 19, "tunnelling_percent_of_conductivity": 25}, "structure": {"cell": {"a": 4.09, "b": 18.306, "c": 11.898}, "sites": [["Ag", "4a", 0, 0.2245, 0], ["La", "4a", 0, 0.1214, 0.3393], ["La", "4a", 0, 0.1277, 0.7219], ["Ga", "4a", 0, 0.4315, 0.5717], ["Se", "4a", 0, 0.0409, 0.9642], ["Se", "4a", 0, 0.2909, 0.348], ["Se", "4a", 0, 0.3157, 0.6658], ["Se", "4a", 0, 0.3671, 0.0267], ["Se", "4a", 0, 0.4979, 0.748]], "relaxed_in": "r²SCAN+rVV10", "starting_structure": "a calculated one from the Alexandria database"}, "ground_state": {"method": "r²SCAN+rVV10", "program": "dft", "energy_above_hull_meV_per_atom": 25, "magnetic_order": "none"}, "notes_on_the_results": {"notes": ["The conductivity would be 21% higher without four-phonon scattering, and unchanged in the relaxation-time approximation.", "Our own correction for the longest sound waves, which phono3py's mesh samples poorly, gives 13% of the conductivity.", "The grains' walls are taken to scatter every phonon. The conductivity in grains includes 0.21 W/(m K) of tunnelling, which was calculated again with the walls' scattering added to the modes' widths. The values by axis within one grain include tunnelling.", "Tunnelling isn't calculated again for the mean values without four-phonon scattering and with one isotope of each element, but is held at 0.21 W/(m K).", "By the fitted force constants, the lowest optical mode at Γ is 36 cm⁻¹, moving the atoms mostly along b, with 53% of its kinetic energy on La (35% on La2 and 18% on La1), 29% on Se (11% on Se5) and 13% on Ag; and the lowest mode of the waves that double the cell, at q = (0, 0, 1/2), is 23 cm⁻¹, moving the atoms mostly along b, with 40% of its kinetic energy on Se, 37% on La (22% on La2 and 15% on La1) and 15% on Ag. Under 40 cm⁻¹ the fit can be off by tens of cm⁻¹, and can hide a weak instability. A mode can be low because its atoms are heavy, so these shares needn't show which atom is held most loosely.", "At 300 K its phonons are strongly damped. Heat then also shifts their frequencies, which is left out, and can change the value by a third or more.", "A separate calculation of its harmonic spectrum, by frozen waves, found no imaginary mode at its own wavevectors."]}, "run_times": {"this_property": ["Drawing of randomly displaced supercells: 1 s on 4 vCPUs (AMD EPYC).", "r²SCAN+rVV10 single point, 82 runs: from 12 s (72 atoms, 4 k-points) to 2.9 min (90 atoms, 12 k-points) on 16 vCPUs, summing to 67 min.", "r²SCAN DFPT permittivity and Born charges with their ground state (18 atoms, 81 k-points, further k-points of its own for the field's response): 3.8 min on 16 vCPUs (Intel Xeon).", "phono3py and FourPhonon, phonon Boltzmann transport with three-phonon scattering and randomly sampled four-phonon processes, after a fit of force constants to given forces (18 atoms, 390 three-phonon q-points): 4.6 min on 16 vCPUs (AMD EPYC).", "Together these used 20 vCPU-hours."]}}